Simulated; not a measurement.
{"material": "amorphous Hf₇₆Al₁₉Nb₅ oxide", "family": "amorphous high-κ oxides", "design": {"base": "Hf", "second": "Nb", "second_percent": 5, "third": "Al", "third_percent": 19, "fourth": null, "fourth_percent": 0, "nitrogen": 0}, "nominal_atomic_percent": {"Al": 6.48, "Hf": 25.94, "Nb": 1.71, "O": 65.87}, "method": "One cell of this glass, which learned potentials quenched from the melt and DFT then relaxed. One cell's values scatter about the glass's. Springs kept the hot anions from pairing. So fast a quench leaves more disorder than a real glass has, and the composition may really crystallise or unmix. VASP then calculated the cells in r²SCAN+rVV10 at one k-point, without spin. A cell counts as relaxed if no force is over 0.15 eV/Å. A learned potential proposes how the ions follow a strain or a field, and directions in which it slides are pinned. That can leave one cell's modulus a fifth too high. The moduli are Voigt's averages, an upper bound. Neighbours are counted within 1.32 times the cation's usual distance to its three nearest anions, and their means are over the cations. The mean bond length averages each kind of bond's median. The formation energy is from the elements' crystals and molecules, whose runs had their own cutoff and k-meshes, with no correction. The electrons' responses are plain r²SCAN's. The spectrum is of independent electrons on a finer mesh, with the empty bands raised by HSE06's shift. Tauc's line is fitted where α is 30,000 to 200,000 per cm, and no gap is given where it ends well below the cells' lowest transitions. The index is at 633 nm, from ε∞ in a finite field, with that spectrum's dispersion.", "check_against_measurements": {"summary": "Against measurements on dense films and bulk glasses of oxides and oxynitrides, this method's mean error, and its root-mean-square error in a change, were: density 1% low and 5% (45 cases); Young's modulus 18% low and 21% (29 cases); index 1% high and 3% (34 cases); dielectric constant κ 3% low and 37% (76 cases); Tauc gap 13% low and 23% (31 cases, and 1 with no value). Over amorphous materials of all sorts, they were 1% high and 2% for 50 bond lengths, and 1% high and 13% for 53 coordination numbers. No formation energy or thermal conductivity was compared.", "properties": {"density": {"bar": "met", "least_change_taken_as_resolved": "12%"}, "Young's modulus": {"bar": "missed, with an error in a change of 21% (23% among films), against a bar of 11% and 64% for predicting no change", "least_change_taken_as_resolved": "26%"}, "refractive index": {"bar": "missed, with an error in a change of 4.1% among films, against a bar of 3.5% and 19% for predicting no change", "least_change_taken_as_resolved": "7%"}, "dielectric constant κ": {"bar": "missed, with an error in a change of 37% (45% among films), against a bar of 15% and 90% for predicting no change", "least_change_taken_as_resolved": "57%"}, "Tauc gap": {"bar": "missed, with an error in a change of 23%, against a bar of 9% and 39% for predicting no change", "least_change_taken_as_resolved": "26%"}, "mean bond length": {"bar": "missed, with an error in a change of 2.7% among films, against a bar of 2% and 22% for predicting no change", "least_change_taken_as_resolved": "4%"}, "mean coordination number": {"bar": "missed, with an error in a change of 13% (15% among films), against a bar of 10% and 69% for predicting no change", "least_change_taken_as_resolved": "17%"}}}, "atoms_in_the_cell": {"Al": 7, "Hf": 26, "Nb": 1, "O": 65}, "density_g_per_cm3": 8.348, "youngs_modulus_gpa": 170.346, "mean_coordination": 6.147, "mean_bond_length_angstrom": 2.062, "formation_energy_ev_per_atom": -3.617, "bulk_modulus_gpa": 154.919, "shear_modulus_gpa": 64.685, "failures": [], "structure_from_the_learned_potential": {"cubic_cell_side_angstrom": 10.609, "positions_angstrom": {"Al": [[0.436, 5.192, 3.902], [7.386, 8.118, 7.626], [9.234, 10.098, 4.366], [7.845, 3.912, 3.928], [7.61, 1.549, 5.022], [2.64, 7.359, 4.658], [1.252, 4.965, 6.636]], "Hf": [[1.971, 10.207, 5.136], [4.266, 4.704, 6.583], [0.341, 2.257, 4.251], [8.372, 8.07, 10.366], [0.747, 7.204, 10.032], [6.089, 6.657, 4.986], [8.583, 2.914, 9.221], [5.613, 3.605, 1.26], [1.303, 2.111, 7.842], [3.426, 3.668, 3.82], [1.033, 9.65, 1.917], [0.585, 2.597, 0.997], [2.918, 6.244, 1.589], [6.711, 0.294, 9.851], [5.956, 8.452, 1.766], [3.419, 10.222, 9.214], [8.204, 0.859, 2.062], [4.318, 0.773, 1.528], [6.214, 5.3, 8.956], [5.578, 9.701, 4.804], [8.824, 4.845, 6.331], [5.183, 1.753, 7.284], [10.215, 10.497, 9.487], [8.678, 5.244, 1.181], [10.484, 7.764, 6.737], [3.281, 3.967, 9.585]], "Nb": [[2.983, 7.425, 7.751]], "O": [[5.033, 9.973, 0.098], [0.431, 0.655, 0.572], [5.296, 0.115, 8.436], [1.411, 0.115, 8.655], [9.709, 9.986, 2.69], [1.897, 8.319, 6.179], [10.492, 3.89, 7.163], [7.535, 10.407, 3.979], [2.398, 8.284, 9.392], [4.039, 6.0, 8.408], [2.095, 6.037, 3.508], [4.328, 7.853, 4.833], [2.081, 5.493, 10.506], [7.393, 2.23, 3.39], [1.259, 1.365, 5.946], [7.186, 4.099, 10.449], [7.999, 4.532, 8.15], [2.705, 10.42, 0.843], [9.37, 1.159, 5.02], [6.297, 0.778, 5.901], [10.138, 5.552, 2.415], [10.335, 8.562, 8.572], [10.191, 8.896, 0.325], [4.758, 5.122, 4.622], [1.579, 2.847, 9.834], [6.966, 1.907, 8.567], [2.443, 3.966, 7.624], [7.615, 3.247, 5.694], [4.376, 7.441, 1.342], [6.533, 8.445, 6.167], [3.318, 1.485, 8.152], [6.009, 5.764, 6.862], [1.948, 8.759, 3.652], [5.032, 3.647, 8.217], [1.551, 3.946, 4.969], [9.504, 6.383, 10.234], [4.879, 4.977, 10.508], [1.613, 3.223, 2.62], [5.083, 10.026, 2.811], [9.678, 3.926, 4.35], [8.593, 1.102, 10.516], [1.491, 7.694, 1.263], [9.715, 3.701, 0.187], [3.838, 10.569, 5.346], [3.987, 8.917, 7.672], [1.09, 6.444, 7.991], [4.106, 2.495, 0.202], [7.435, 6.983, 1.126], [6.544, 8.002, 3.568], [7.181, 4.488, 2.364], [1.376, 0.605, 3.446], [10.202, 9.24, 5.478], [9.959, 1.624, 8.403], [4.204, 2.888, 5.721], [7.477, 9.609, 0.881], [9.792, 2.072, 2.412], [6.869, 7.234, 9.082], [8.648, 6.987, 6.99], [4.072, 4.66, 2.191], [4.471, 2.279, 2.878], [0.07, 6.014, 5.546], [6.342, 1.499, 1.032], [7.768, 5.583, 4.685], [7.949, 9.507, 8.795], [2.754, 6.057, 6.115]]}}, "structure_relaxed_by_dft": {"cubic_cell_side_angstrom": 10.585, "positions_angstrom": {"Al": [[0.437, 5.181, 3.891], [7.369, 8.111, 7.611], [9.201, 10.062, 4.356], [7.827, 3.906, 3.922], [7.581, 1.541, 5.012], [2.637, 7.346, 4.641], [1.256, 4.961, 6.625]], "Hf": [[1.944, 10.187, 5.122], [4.265, 4.699, 6.564], [0.335, 2.254, 4.245], [8.365, 8.057, 10.342], [0.758, 7.163, 10.004], [6.082, 6.647, 4.969], [8.566, 2.909, 9.195], [5.605, 3.584, 1.269], [1.285, 2.122, 7.82], [3.42, 3.644, 3.818], [1.024, 9.614, 1.899], [0.583, 2.593, 0.995], [2.914, 6.208, 1.576], [6.694, 0.297, 9.829], [5.943, 8.441, 1.751], [3.392, 10.206, 9.214], [8.193, 0.856, 2.052], [4.307, 0.763, 1.535], [6.196, 5.297, 8.946], [5.554, 9.682, 4.799], [8.797, 4.846, 6.321], [5.165, 1.751, 7.272], [10.19, 10.475, 9.453], [8.651, 5.229, 1.165], [10.465, 7.746, 6.722], [3.282, 3.916, 9.552]], "Nb": [[2.995, 7.415, 7.724]], "O": [[5.03, 9.932, 0.113], [0.421, 0.654, 0.564], [5.262, 0.117, 8.432], [1.403, 0.114, 8.608], [9.683, 9.966, 2.681], [1.897, 8.308, 6.166], [10.471, 3.878, 7.16], [7.504, 10.384, 3.965], [2.387, 8.276, 9.361], [4.052, 5.99, 8.387], [2.092, 6.023, 3.499], [4.322, 7.837, 4.84], [2.076, 5.46, 10.47], [7.379, 2.228, 3.379], [1.256, 1.371, 5.922], [7.166, 4.087, 10.436], [7.977, 4.532, 8.139], [2.693, 10.388, 0.813], [9.342, 1.151, 5.001], [6.281, 0.766, 5.899], [10.12, 5.524, 2.398], [10.31, 8.532, 8.559], [10.185, 8.873, 0.326], [4.755, 5.111, 4.61], [1.552, 2.839, 9.8], [6.941, 1.905, 8.544], [2.444, 3.965, 7.6], [7.59, 3.239, 5.687], [4.373, 7.408, 1.345], [6.528, 8.43, 6.148], [3.303, 1.525, 8.17], [6.006, 5.763, 6.849], [1.933, 8.734, 3.639], [5.033, 3.644, 8.2], [1.545, 3.944, 4.962], [9.485, 6.363, 10.207], [4.851, 4.942, 10.487], [1.624, 3.214, 2.611], [5.051, 9.99, 2.817], [9.655, 3.916, 4.345], [8.567, 1.117, 10.491], [1.503, 7.664, 1.253], [9.693, 3.693, 0.177], [3.814, 10.551, 5.358], [3.987, 8.909, 7.651], [1.094, 6.425, 7.962], [4.084, 2.461, 0.214], [7.415, 6.967, 1.118], [6.534, 7.986, 3.552], [7.159, 4.485, 2.367], [1.378, 0.605, 3.417], [10.199, 9.24, 5.473], [9.92, 1.61, 8.361], [4.194, 2.878, 5.711], [7.474, 9.596, 0.876], [9.774, 2.077, 2.403], [6.852, 7.232, 9.064], [8.627, 6.976, 6.977], [4.072, 4.637, 2.199], [4.476, 2.26, 2.885], [0.072, 6.0, 5.537], [6.318, 1.486, 1.037], [7.764, 5.578, 4.67], [7.942, 9.497, 8.768], [2.75, 6.05, 6.094]]}}, "run_times": ["melt and quench on the learned potential PET-MAD-S 1.6 (with VASP's single points, to correct its pressure), 6 runs (97 to 100 atoms): 3,635 to 7,437 s each on 4 vCPUs (AMD EPYC, Intel Xeon).", "r²SCAN+rVV10 relaxation in VASP, 6 runs (97 to 100 atoms): 281 to 765 s each on 16 vCPUs (AMD EPYC, Intel Xeon).", "r²SCAN response to a field in VASP, 4 runs (97 to 100 atoms): 1,140 to 2,340 s each on 16 vCPUs (AMD EPYC, Intel Xeon).", "r²SCAN+rVV10 force constants in VASP, 4 runs (97 to 100 atoms): 478 to 1,006 s each on 16 vCPUs (AMD EPYC, Intel Xeon).", "r²SCAN+rVV10 elastic constants in VASP, 6 runs (97 to 100 atoms): 783 to 1,612 s each on 16 vCPUs (AMD EPYC, Intel Xeon).", "HSE06 levels in VASP, 4 runs (97 to 100 atoms): 208 to 294 s each on 16 vCPUs (AMD EPYC).", "r²SCAN optical spectrum in VASP, 4 runs (97 to 100 atoms): 586 to 1,017 s each on 16 vCPUs (AMD EPYC, Intel Xeon)."]}